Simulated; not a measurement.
{"formula": "Sc2Pt6B", "space_group": "R-3m", "property": "optical response and colour of a metal", "method": {"name": "r²SCAN", "program": "dft", "known_error": "In our tests on 21 metals, its reflectance near 633 nm missed the measured one by 4 percentage points in the median, but by 19 to 28 in copper, TiN and AuAl₂, and in an earlier test by 38 in VN."}, "notes": ["The spectrum is that of independent particles, without local fields or spin–orbit coupling. The free electrons' damping isn't calculated, but taken as 0.1 eV. The transitions between bands are smeared by 0.1 eV, and their lifetimes, which would smooth peaks and dips, are left out.", "A reflectance is a flat surface's at normal incidence, and the colour is that of its mirror reflection in daylight. They and ε are means over polarisations. The film is free-standing and has that mean ε, and the sunlight is AM1.5G. The sphere is far smaller than the wavelength, and a value for a range is a mean over photon energy.", "The lowest plasmon is taken as the first energy at which ε₁ rises through zero with an ε₂ under 2, or under 5 if that zero is sharp. The strongest peak of energy loss can lie far higher. Over 8 eV ε₁ often grazes zero, so the plasmon can be many eV wide, and another zero could have counted. Its energy hasn't been tested against measurement."], "structure": {"cell": {"a": 5.669, "c": 14.771}, "sites": [["Sc", "6c", 0, 0, 0.2541], ["Pt", "18h", 0.1641, 0.8359, 0.5784], ["B", "3a", 0, 0, 0]], "relaxed_in": "r²SCAN", "starting_structure": "a calculated one from the Alexandria database"}, "values": {"unscreened_plasma_energy_of_free_electrons_eV": 3.37, "least_unscreened_plasma_energy_over_polarisations_eV": 2.66, "polarisation_of_plasmon_and_onset": "along c", "lowest_plasmon_eV": 20.76, "interband_onset_eV": null, "reflectance_percent": {"450 nm": 58, "550 nm": 57, "633 nm": 60, "650 nm": 60}, "permittivity_at_633_nm": {"ε1": 4.9, "ε2": 34}, "interband_ε2": {"0.5 eV": 27, "0.75 eV": 17, "1 eV": 20, "1.25 eV": 24, "1.5 eV": 29, "2 eV": 32, "3 eV": 17, "5 eV": 9.3}, "colour_CIELAB": {"L*": 80, "a*": 1, "b*": 0, "C*": 1}, "sunlight_absorbed_by_an_opaque_piece_percent": 44, "daylight_through_a_10_nm_film_percent": 16, "width_of_hyperbolic_range_eV": 0.0, "absorption_of_a_small_sphere_in_water_um2_per_um3": {"400 to 700 nm": 11, "700 to 1350 nm": 3.1}, "mean_interband_ε2_from_800_to_2500_nm": 22}, "ground_state": {"method": "r²SCAN", "program": "dft", "energy_above_hull_meV_per_atom": 34, "magnetic_order": "none"}, "notes_on_the_results": {"notes": ["The free electrons' plasma energy is 3.37 eV (2.7 across c and 4.5 along c). The plasmon is given for light polarised along c, where the crystal conducts best. That polarisation's ε₁ first rises through zero at 0.89 eV, but with an ε₂ of 20 that is too damped to count as a plasmon. The lowest zero that is sharp, or has little loss, is the plasmon at 20.76 eV.", "Up to 8 eV, the mean ε₂ of the transitions between bands has a local peak of 35 at 1.8 eV. For light polarised along c, the ε₂ of the transitions between bands is already over 1 at 0.3 eV, the lowest energy that is looked at, so no onset is given. A clear window, in which it stays under 1 just above the plasmon, is looked for only where the plasmon lies under 5 eV.", "The absorption of a small sphere of it in water has no strong, clear peak between 0.5 and 5 eV, but rises to 58 μm² per μm³ by 5 eV. The sphere's plasmon needs ε₁ near −3.5 and a small ε₂.", "From 2.24 eV to 2.76 eV, ε₁ is negative for one polarisation and positive for another, and that is the widest of several such stretches. But to count as hyperbolic it has to be larger in size than ε₂ in both, and no such range is 0.05 eV wide. Within that stretch it comes nearest at 2.36 eV, where ε is 5.0 + 24i across c and −6.6 + 29i along c."]}, "run_times": {"this_property": ["r²SCAN single point with independent-particle optics (9 atoms, 448 k-points, 82 empty bands, k·p interpolation between the k-points): 21 min on 4 vCPUs (AMD EPYC)."]}}